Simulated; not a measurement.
{"formula": "MgCd2Se2S", "space_group": "Cmc2_1", "property": "Seebeck coefficient against doping and temperature", "of": {"carriers": "electrons"}, "method": {"name": "Boltzmann equation at a constant relaxation time, on HSE06's bands with spin–orbit coupling, as our own script fitted them to its levels and r²SCAN's", "program": "The DFT code and BoltzTraP2 26.3.1", "known_error": "In our only tests with gaps over 1 eV in r²SCAN, on three oxides and TiCoSb, whose gaps reach 2.2 eV, it fell short of all 14 measured coefficients, typically by a third."}, "notes": ["BoltzTraP2 interpolated the bands from 103 k-points that symmetry leaves distinct, and misses further points near the edges by about 1 meV.", "Each mass is that of one parabolic band with as many electrons and the same conductivity or Seebeck coefficient.", "The values without an axis are for grains of all orientations side by side.", "While one sign of carrier conducts, the coefficient depends on how the relaxation time changes with energy, and not on its length. The second set of values has scattering in proportion to the density of states, which in doped crystals missed measurements by more, nearly always falling short, and sometimes had the wrong sign.", "The highest power factor is sought among the dopings of 10¹⁷ to 10²¹ per cm³ that give the coefficient the carriers' own sign, and leave the Fermi level within 0.5 eV of the gap.", "Doping only moves the Fermi level in the static crystal's bands, which is crude at 10²¹ per cm³. Phonon drag and polarons are left out, and whether the crystal can be so doped or so heated isn't calculated.", "The remaining notes are on the crystal's structure and ground state.", "The gap in r²SCAN+rVV10 is typically 20 to 30% too narrow, by our tests."], "caution": "Some of these results are doubtful; see the notes after them.", "values": {"net_doping_per_cm3": [1e+18, 1e+19, 1e+20, 1e+21], "seebeck_coefficient_microvolt_per_K": {"300 K": [-274, -107, -28, null], "600 K": [-364, -178, -55, null], "900 K": [-419, -228, -81, null]}, "seebeck_coefficient_with_scattering_by_density_of_states_microvolt_per_K": {"300 K": [-225, -72, -11, null], "600 K": [-312, -132, -24, null], "900 K": [-363, -175, -39, null]}, "seebeck_coefficient_by_axis_microvolt_per_K": {"a": {"300 K": [-274, -107, -28, null], "600 K": [-364, -178, -55, null], "900 K": [-418, -228, -81, null]}, "b": {"300 K": [-274, -107, -28, null], "600 K": [-364, -178, -55, null], "900 K": [-418, -228, -81, null]}, "c": {"300 K": [-274, -107, -28, null], "600 K": [-364, -179, -55, null], "900 K": [-419, -228, -81, null]}}, "conductivity_over_relaxation_time_1e18_per_ohm_m_s": {"300 K": [0.15, 1.5, 12, null], "600 K": [0.14, 1.4, 12, null], "900 K": [0.14, 1.3, 11, null]}, "conductivity_over_relaxation_time_by_axis_1e18_per_ohm_m_s": {"a": {"300 K": [0.15, 1.5, 12, null], "600 K": [0.14, 1.4, 12, null], "900 K": [0.14, 1.3, 11, null]}, "b": {"300 K": [0.15, 1.4, 11, null], "600 K": [0.14, 1.4, 11, null], "900 K": [0.13, 1.3, 11, null]}, "c": {"300 K": [0.16, 1.5, 12, null], "600 K": [0.15, 1.4, 12, null], "900 K": [0.14, 1.4, 12, null]}}, "fermi_level_above_the_conduction_band_bottom_eV": {"300 K": [-0.01, 0.08, 0.38, null], "600 K": [-0.09, 0.06, 0.37, null], "900 K": [-0.18, 0.02, 0.36, null]}, "conductivity_mass_in_electron_masses": {"300 K": [0.19, 0.19, 0.24, null], "600 K": [0.2, 0.2, 0.24, null], "900 K": [0.21, 0.21, 0.25, null]}, "seebeck_mass_in_electron_masses": {"300 K": [0.18, 0.18, 0.2, null], "600 K": [0.18, 0.18, 0.2, null], "900 K": [0.19, 0.19, 0.2, null]}, "highest_power_factor_over_relaxation_time_1e10_W_per_m_K2_s": {"300 K": 1.7, "600 K": 4.7, "900 K": 8.4}, "doping_at_that_power_factor_per_cm3": {"300 K": 6e+18, "600 K": 2e+19, "900 K": 4e+19}, "seebeck_coefficient_at_that_power_factor_microvolt_per_K": {"300 K": -135, "600 K": -134, "900 K": -137}, "gap_of_these_bands_eV": 2.37}, "structure": {"cell": {"a": 12.679, "b": 7.286, "c": 6.844}, "sites": [["Mg", "4a", 0, 0.153, 0], ["Cd", "8b", 0.1608, 0.3266, 0.4818], ["Se", "8b", 0.1607, 0.327, 0.869], ["S", "4a", 0, 0.1538, 0.3571]], "relaxed_in": "r²SCAN+rVV10", "starting_structure": "a calculated one from the Alexandria database"}, "ground_state": {"method": "r²SCAN+rVV10", "program": "dft", "energy_above_hull_meV_per_atom": 42, "magnetic_order": "none"}, "notes_on_the_results": {"notes": ["The bands are r²SCAN's, corrected by a fit to HSE06's own levels at 38 k-points. Near the edges the fit misses a point that is left out of it by about 1 meV, on average.", "The bands have a gap of 2.37 eV, against a gap of 1.94 eV in r²SCAN with spin–orbit coupling.", "Within 0.3 eV of their bottom, the conduction bands have minima at Γ (one valley).", "A null Seebeck coefficient at one doping is where the Fermi level would lie over 0.5 eV beyond the gap, which wasn't calculated."]}, "run_times": {"this_property": ["r²SCAN single point, 2 runs (12 atoms): 14 s (36 k-points) and 30 s (120 k-points) on 4 vCPUs (AMD EPYC).", "r²SCAN single point with band energies, 2 runs (12 atoms, 36 k-points): 13 s (bands at 4 k-points) and 38 s (bands at 55 k-points) on 4 vCPUs (AMD EPYC).", "r²SCAN+SOC single point with band energies, 5 runs (12 atoms, 36 k-points): from 17 s (bands at 4 k-points) to 58 s (bands at 58 k-points) on 16 vCPUs (AMD EPYC), summing to 2.7 min.", "Gaussian-process model of a hybrid's correction to the bands, 3 runs: 1 to 2 s each on 4 vCPUs (Intel Xeon), summing to 4 s.", "HSE06+SOC single point with band energies, 5 runs (12 atoms, 3×3×3 k-mesh, bands at 6 k-points, light settings): 2.3 to 3.3 min each on 32 vCPUs (AMD EPYC), summing to 15 min.", "BoltzTraP2, band interpolation and Boltzmann transport (12 atoms, 14 bands, 103 irreducible k-points): 8 s on 4 vCPUs (Intel Xeon).", "BoltzTraP2, band interpolation and search for valleys (12 atoms, 14 bands, 103 irreducible k-points): 6 s on 4 vCPUs (Intel Xeon).", "Together these used 8.6 vCPU-hours."]}}